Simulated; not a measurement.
{"formula": "CsDySnBr6", "space_group": "P312", "property": "relaxed structure and formation energy", "method": {"name": "r²SCAN+rVV10", "program": "our DFT code"}, "notes": ["A learned potential took the relaxation's first steps, and DFT finished it. No distortion of lower symmetry was looked for, except any that an order of spins or orbitals brings, so the crystal may be unstable against one.", "The values with spin–orbit coupling rest on a further run, with no atom moved. All the others leave it out.", "The hull is built from a list of measured and predicted phases of these elements, in the same method. Most of those were relaxed by a learned potential and then loosely by DFT, which in a few left the potential's cell as it was.", "Our list of phases has no other structure of this formula, so none was compared.", "Dy is calculated as trivalent, with its 4f electrons held in the core, so their moment and levels are left out. Its PAW file is pslibrary's, regenerated with an added f projector that was set by agreement with VASP.", "Holding 4f in the core leaves false steps in formation energy from one lanthanide to the next. The energy above the hull mostly cancels these steps. A frozen 4f shell overstates the lanthanides' contraction. In our r²SCAN tests against measured cells, insulators' volumes were typically 2% too large with Pr or Nd and 1 to 2% too small with Dy to Tm, against 0.5% too large with Y, La or Lu.", "The gap in r²SCAN+rVV10 is usually too narrow, but the 4f levels that are left out, above all Pr's and Tb's, can really lie inside a wide gap, and make the real one narrower still.", "With spin–orbit coupling a gap in r²SCAN+rVV10 is usually too narrow, so it needn't be nearer the real one than the gap without.", "Its values with spin–orbit coupling are our DFT code's without it, plus the changes that VASP finds in r²SCAN, since our DFT code can't add it with our PAW files that hold 4f electrons in the core."], "values": {"formation_energy_eV_per_atom": -1.675, "energy_above_hull_meV_per_atom": 51, "band_gap_eV": 3.66, "gap_is_direct": true, "least_direct_gap_eV": 3.66, "density_g_per_cm3": 4.03, "volume_Å3_per_atom": 40.86, "magnetic_order_without_4f_moments": "none", "formation_energy_with_spin_orbit_eV_per_atom": -1.666, "band_gap_with_spin_orbit_eV": 3.44, "least_direct_gap_with_spin_orbit_eV": 3.44, "dimensions_of_bonding": 3, "is_polar": false, "nearest_neighbours_Å": {"Dy–Br": 2.8, "Sn–Br": 2.96, "Cs–Br": 3.55}, "neighbours": {"Cs": "6 Br at 3.55 Å [CsBr₆ octahedron]", "Dy": "6 Br at 2.80 Å [DyBr₆ octahedron, angles 85 to 99°]", "Sn": "6 Br at 2.96 Å [SnBr₆ octahedron, angles 79 to 99°]", "Br": "1 Dy at 2.80 Å, 1 Sn at 2.96 Å and 1 Cs at 3.55 Å"}, "lowest_mixture_of_other_formulas": [{"formula": "CsDy2Br7", "space_group": "Pnma", "share_of_atoms": 0.556, "formation_energy_eV_per_atom": -2.162, "structure_is_by_analogy": true}, {"formula": "CsSn2Br5", "space_group": "I4/mcm", "share_of_atoms": 0.444, "formation_energy_eV_per_atom": -1.18, "structure_is_from": "the Materials Project"}], "energy_above_that_mixture_meV_per_atom": 51}, "structure": {"cell": {"a": 7.553, "c": 7.444}, "sites": [["Cs", "1a", 0, 0, 0], ["Dy", "1d", "1/3", "2/3", 0.5], ["Sn", "1f", "2/3", "1/3", 0.5], ["Br", "6l", 0.0171, 0.3903, 0.2778]], "relaxed_in": "r²SCAN+rVV10", "before_relaxation": {"source": "a calculated one from the Alexandria database", "space_group": "P312", "cell": {"a": 7.63, "c": 7.973}, "sites": [["Cs", "1a", 0, 0, 0], ["Dy", "1d", "1/3", "2/3", 0.5], ["Sn", "1f", "2/3", "1/3", 0.5], ["Br", "6l", 0.0183, 0.3845, 0.2933]]}}, "notes_on_the_results": {"notes": ["Through its 6 Br, Dy shares edges with 3 Sn. Through its 6 Br, Sn shares edges with 3 Dy. That count leaves out Cs.", "The formation energy is relative to bcc Cs, hcp Dy (taken without spin, though weak 5d moments would lower that metal by about 20 meV per atom in r²SCAN with 4f frozen), grey Sn and solid Br₂.", "No moments survive from a start with parallel spins.", "The band gap is direct, at a point near k = (0.67, −0.33, 0.27). Here k is in the reciprocal axes of the conventional cell.", "In VASP's r²SCAN, the gap with spin–orbit coupling is 3.49 eV, against 3.71 eV without it. Its band edges weren't searched for again with spin–orbit coupling, so its gap with that may be too wide."], "on_the_method": {"known_error": "On compounds with a large volume per atom in our tests, it missed measured formation enthalpies by 0.06 eV per atom and volumes by 1.7% on average. Its competing phases and elements may have used any of our builds. Put on one zero, their energies agreed within 0.13 meV per atom in nine of ten, but about one magnetic run in fifty ended in another state."}}, "run_times": {"relaxation_and_ground_state": ["The learned potential PET-OMat, first guess at the structure, which DFT may not use (9 atoms): 9 s on 4 vCPUs (AMD EPYC).", "Our DFT code, r²SCAN+rVV10 single point (9 atoms, 3×3×3 k-mesh, spin-polarised): 15 s on 4 vCPUs (Intel Xeon).", "Our DFT code, r²SCAN+rVV10 relaxation (9 atoms, 3×3×3 k-mesh, 9 steps): 34 s on 4 vCPUs (Intel Xeon).", "Our DFT code, r²SCAN+rVV10 relaxation (9 atoms, 5×5×5 k-mesh, 2 steps): 12 s on 16 vCPUs (Intel Xeon).", "Our DFT code, r²SCAN+rVV10 single point with band energies, 3 runs (9 atoms, 3×3×3 k-mesh): from 12 s (bands at 6 k-points) to 22 s (bands at 40 k-points) on 4 vCPUs (Intel Xeon), summing to 53 s."]}}